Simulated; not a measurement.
{"formula": "Cs2SrV3F12", "space_group": "C2/m", "property": "magnetic ground state among collinear orders", "method": {"name": "r²SCAN+U (U = 1 eV on V)", "program": "dft", "known_error": "On oxides and halides with a U in our tests, it told rightly whether a magnet has a net moment or is an antiferromagnet in 158 of 184, missed measured ordered moments by 0.3 μB on average, and gave an order to 10 of 11 that really have none. Its competing phases and elements may have used any of our builds. Put on one zero, their energies agreed within 0.13 meV per atom in nine of ten, but about one magnetic run in fifty ended in another state."}, "notes": ["The moments are spins alone, and a site's is that within a sphere whose radius is about 0.4 of its atom's shortest bond.", "A label such as V2 counts that element's sites, in the structure's order.", "In our tests on five chlorides and bromides, the gap in r²SCAN with a U was up to 1.5 eV too narrow. We have tested no fluoride, whose gap may be several eV too narrow.", "With a U, an order of the d orbitals can distort a crystal far more than it really does."], "caution": "Some of these results are doubtful; see the notes after them.", "values": {"magnetic_order": "ferromagnetic", "kind_of_order_is_decided_in_this_method": false, "net_moment_μB_per_formula_unit": 7.0, "magnetisation_T": 0.27, "site_moments_μB": {"V2": 1.62, "V1": 2.09, "F2": 0.03}, "list_of_orders": [{"order": "parallel spins", "energy_meV_per_magnetic_atom": 0}, {"order": "spins opposed in none of the V2–V2 pairs at 3.75 Å, none of the V1–V2 pairs at 3.76 Å and all of the V2–V2 pairs at 6.39 Å", "energy_meV_per_magnetic_atom": 0.0}, {"order": "spins opposed in half of the V2–V2 pairs at 3.75 Å, 1/4 of the V1–V2 pairs at 3.76 Å and half of the V2–V2 pairs at 6.39 Å", "energy_meV_per_magnetic_atom": 8.8}, {"order": "spins opposed in none of the V2–V2 pairs at 3.75 Å, all of the V1–V2 pairs at 3.76 Å and all of the V2–V2 pairs at 6.39 Å", "energy_meV_per_magnetic_atom": 60}]}, "structure": {"cell": {"a": 12.788, "b": 7.5, "c": 7.748, "beta": 126.12}, "sites": [["Cs", "4i", 0.3944, 0, 0.6382], ["Sr", "2a", 0, 0, 0], ["V", "2c", 0, 0, 0.5], ["V", "4e", 0.25, 0.25, 0], ["F", "4i", 0.1002, 0, 0.3725], ["F", "4i", 0.2426, 0, 0.0841], ["F", "8j", 0.1171, 0.2012, 0.7009], ["F", "8j", 0.1165, 0.288, 0.0375]], "relaxed_in": "r²SCAN+U (U = 1 eV on V)", "starting_structure": "a calculated one from the Alexandria database"}, "ground_state": {"method": "r²SCAN+U", "program": "dft", "energy_above_hull_meV_per_atom": 11}, "notes_on_the_results": {"notes": ["By their coarse meshes of k-points, the list's energies can be several meV off.", "The crystal's relaxation moved far from the starting structure.", "The crystal's relaxation began in space group R-3m with 18 atoms in the primitive cell, and didn't keep that symmetry.", "The magnetic order is undecided, since the lowest states are too close to rank with confidence. One of them has opposed spins and no net moment, and the values are for another. The pairs that F bridges at over 140° are V–F–V at 3.76 Å (141°).", "This is the lowest state found from 12 collinear starts. The list's distances and energies, per V, are from rougher runs with fewer k-points, on the structure relaxed from parallel spins. With the full k-points, and relaxed only where that promised a gain, the best other state lies within 0.1 meV per V of it. The list leaves out further states, from +18.1 up. In the list, the state at +60 is a metal.", "The electrons with a U may settle in several states, and this is the lowest that a search found in this cell. The orbitals with a U have less symmetry than the starting structure, and the atoms were free to follow."]}}